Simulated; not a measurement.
{"formula": "Sc2Ir5Sn", "space_group": "Pbam", "property": "Mössbauer parameters", "of": {"nucleus": "193Ir"}, "method": {"name": "r²SCAN", "program": "dft", "known_error": "These runs use's own PAW data, which differ from the ground state's."}, "notes": ["Spin–orbit coupling is left out, which can move the gradients at and beside Ir and Sn. In our tests it moved some heavy elements' by next to nothing, and Bi's in Bi₂Se₃ by over half.", "The line was fitted to shifts from −2.26 to +0.26 mm/s, so one outside that range may be further off."], "structure": {"cell": {"a": 5.548, "b": 11.105, "c": 4.094}, "sites": [["Sc", "4g", 0.2062, 0.1372, 0], ["Ir", "2b", 0, 0, 0.5], ["Ir", "4g", 0.2199, 0.3801, 0], ["Ir", "4h", 0.0376, 0.7564, 0.5], ["Sn", "2d", 0, 0.5, 0.5]], "relaxed_in": "r²SCAN", "starting_structure": "a guess, made by putting other elements into another crystal's structure, and relaxing or resizing it with learned potentials"}, "values": {"sites": {"Ir1": {"isomer_shift_mm_per_s": 0.09, "quadrupole_splitting_mm_per_s": 1.88, "Vzz_1e21_V_per_m2": 12.2, "asymmetry": 0.05, "Vzz_axis": "at 61° to its shortest bond (to Ir)"}, "Ir2": {"isomer_shift_mm_per_s": 0.11, "quadrupole_splitting_mm_per_s": 2.33, "Vzz_1e21_V_per_m2": 14.4, "asymmetry": 0.55, "Vzz_axis": "at 45° to its shortest bond (to Sc)"}, "Ir3": {"isomer_shift_mm_per_s": 0.33, "quadrupole_splitting_mm_per_s": 1.5, "Vzz_1e21_V_per_m2": 9.14, "asymmetry": 0.62, "Vzz_axis": "at 24° to its shortest bond (to Ir)"}}, "mean_isomer_shift_mm_per_s": 0.19}, "ground_state": {"method": "r²SCAN", "program": "dft", "energy_above_hull_meV_per_atom": 0, "magnetic_order": "none"}, "notes_on_the_results": {"notes": ["The parameters are for atoms at rest. Velocities are for the γ ray of 73 keV. The splitting has the sign of eQVzz, for the ground level's tabulated quadrupole moment Q of +751 mb (Stone, IAEA, INDC(NDS)-0833, 2021). A site's number counts its element's sites in the structure's order.", "By Löwdin's projections in the DFT code, Ir1's d orbitals hold 8.05 electrons, and dxy + dx²−y² − (dxz + dyz)/2 − dz² is −0.11, with z along the axis of Vzz; Ir2's d orbitals hold 8.08 electrons, and dxy + dx²−y² − (dxz + dyz)/2 − dz² is −0.04, with z along the axis of Vzz; Ir3's d orbitals hold 8.00 electrons, and dxy + dx²−y² − (dxz + dyz)/2 − dz² is −0.01, with z along the axis of Vzz. These counts move charge from anions to cations, so they compare only between sites with like neighbours, and to about 0.03 electron. A positive imbalance makes Vzz more positive, but uneven p orbitals, which aren't counted, often outweigh it.", "The isomer shift is against Ir metal, from the density at the nucleus by a straight line that is fitted to the measured shifts of 7 sites. So few sites make the known error itself unsure, and five of them are complex ions, which we calculated in salts of our own choice."]}, "run_times": {"this_property": ["r²SCAN single point with electric field gradients (16 atoms, 704 k-points): 2.0 min on 4 vCPUs (Intel Xeon).", "r²SCAN single point with electric field gradients on a coarser k-mesh as a check (16 atoms, 378 k-points): 3.0 min on 4 vCPUs (Intel Xeon).", "r²SCAN single point (16 atoms, 378 k-points): 23 s on 16 vCPUs (AMD EPYC).", "Together these used 26 vCPU-minutes."]}}